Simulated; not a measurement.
{"formula": "MoO3", "space_group": "P4/nmm", "property": "effective masses", "method": {"name": "r²SCAN without spin–orbit coupling or phonons, as the bare bands' conductivity masses, averaged over each edge's carriers at 300 K", "program": "The DFT code and BoltzTraP2 26.3.1"}, "notes": ["A carrier's mass is the harmonic mean over directions.", "The distance to the next band is the least at one k-point, among the states within 0.1 eV of the edge.", "Values are capped at 50 mₑ. A heavier mass is only rough, and the interpolation's noise can make it far too light."], "caution": "Some of these results are doubtful; see the notes after them.", "structure": {"origin_choice": 2, "cell": {"a": 5.25, "c": 4.126}, "sites": [["Mo", "2c", 0.25, 0.25, 0.0866], ["O", "2c", 0.25, 0.25, 0.4979], ["O", "4d", 0, 0, 0]], "relaxed_in": "r²SCAN", "starting_structure": "a calculated one from the Alexandria database"}, "values": {"electron_mass_mₑ": 0.25, "electron_masses_by_direction_mₑ": {"in the ab plane": 0.16, "along c": "over 50"}, "electron_density_of_states_mass_mₑ": 1.2, "effective_density_of_conduction_states_at_300_K_per_cm3": 3.4e+19, "conduction_bottom_at": "Z", "distance_to_the_next_conduction_band_eV": 1.53, "hole_mass_mₑ": 1.5, "hole_masses_by_direction_mₑ": {"in the ab plane": 1.0, "along c": "over 50"}, "hole_density_of_states_mass_mₑ": 4.6, "effective_density_of_valence_states_at_300_K_per_cm3": 2.5e+20, "valence_top_at": "Z", "distance_to_the_next_valence_band_eV": 0.66}, "ground_state": {"method": "r²SCAN", "program": "dft", "energy_above_hull_meV_per_atom": 29, "magnetic_order": "none"}, "notes_on_the_results": {"notes": ["Electrons, whose edge lies at Z: 0.16 mₑ in the ab plane and 750 along c, with a harmonic mean of 0.25. Their density-of-states mass, with all bands and valleys, is 1.22 mₑ. At the edge's own wavevector, the next band lies 2.89 eV higher. Among the states within 0.1 eV of the edge, that vertical distance falls to about 1.53 eV.", "Holes, whose edge lies at Z: 1.03 mₑ in the ab plane and 1800 along c, with a harmonic mean of 1.54. Their density-of-states mass, with all bands and valleys, is 4.57 mₑ. At the edge's own wavevector, the next band lies 0.75 eV lower. Among the states within 0.1 eV of the edge, that vertical distance falls to about 0.66 eV.", "The gap of these bands, 0.12 eV, is well under HSE06's with spin–orbit coupling, 0.82, so a light band's mass is probably too light.", "The remaining notes are on the crystal's structure and ground state.", "The crystal lies 29 meV per atom above another structure of this formula, one from the Materials Project in space group P2_1/c.", "In r²SCAN, a gap as narrow as this crystal's is often half the real one, or less."], "on_the_method": {"known_error": "These bands' gap is far from HSE06's, which our tests don't cover, and a light band's mass can then be off by a factor of two or more."}}, "run_times": {"this_property": ["r²SCAN single point with band energies, 5 runs (8 atoms, 180 k-points): from 5 s (bands at 2 k-points) to 12 s (bands at 218 k-points) on 4 vCPUs (AMD EPYC), summing to 49 s.", "r²SCAN single point with band energies, 2 runs (8 atoms, 180 k-points, bands at 320 k-points): 5 s each on 16 vCPUs (AMD EPYC).", "BoltzTraP2, band interpolation and Boltzmann transport (8 atoms, 2 bands, 630 irreducible k-points): 26 s on 4 vCPUs (AMD EPYC).", "Together these used 7.7 vCPU-minutes."]}}